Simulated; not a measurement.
{"material": "amorphous SiO₂/largely crystalline HfO₂ with an oxide layer of 75% Ho and 25% Ba", "family": "dipole layers between amorphous silica and largely crystalline hafnia", "design": {"dopant": "Ba", "codopant": "Ho", "share": 75}, "added_cations_1e14_per_cm2": {"Ba": 1.81, "Ho": 5.44}, "method": "Learned potentials made this structure. NEP89 quenched the two films, and PET-MAD relaxed them, and then, with every mass set to 25 u, melted the middle of the stack at 5000 K, held it at 3200 K for 4.5 ps, cooled it to 1400 K in 9 ps and then to 100 K, and relaxed it. r²SCAN in our DFT code at 500 eV (PAW, Γ point, dipole correction) then relaxed it for up to 12 steps, towards 0.12 eV/Å. Atoms tagged 0 stayed where the potentials put them, and those tagged 2 moved as one body. The undoped stacks' and crystalline oxides' values were calculated beforehand in our DFT code, with the same PAW files. A threshold shift is the vacuum step of a blank, which is the same stack with a layer of HfO₂, less this stack's. The learned potential is poor for open 4f shells, so it melted Y in place of Ho, and only the DFT relaxation tells the two apart. There Ho is trivalent, with its 4f electrons held in the core, so their levels are left out of the gap.", "check_against_measurements": "This method missed its check: for six elements, differences between mean shifts were 0.32 V off, where 0.25 was allowed and predicting no change gives 0.44. That supports a large change's direction, and not its size. The other quantities are unchecked. No measured shift was compared for Ba. No measured shift was compared for Ho.", "limits": "There is no silicon channel, gate metal or fixed charge, and the layer was put at the interface by hand. The potentials have no explicit long-range electrostatics. PET-MAD's energies favour large dipoles more than r²SCAN's do, so it probably exaggerates differences between layers. The slab's free faces can set its gap. The melt's height is fixed by an assumed volume for each oxide, which the added thickness mostly repeats.", "note": "This is one small glass. Its step scatters from glass to glass by 0.6 to 1.2 V, depending on the layer, so only the mean of many is a prediction. A state's shares are as our DFT code divides it among the atoms, and another division would give other shares.", "caution": "Some of these results are doubtful; see the notes after them.", "zero_of_the_shifts": "The blank only adds HfO₂ to HfO₂, which should shift nothing, yet its vacuum step lies 0.26 ± 0.05 V from that of the stack with no layer, for an unknown cause. So the zero of these shifts is unsure by about that much, and those from the blank were mostly more negative than the measured ones.", "threshold_shift_of_all_cells_V": {"mean": -0.553, "standard_error": 0.078, "cells": 128, "mean_from_the_stack_with_no_layer": -0.289}, "r2SCAN": {"vacuum_step_hafnia_less_silica_eV": 0.182, "slab_gap_eV": 4.067, "highest_filled_state_shares": {"O": 0.95, "Si": 0.0, "Hf": 0.03, "Ho": 0.02, "Ba": 0.0}, "lowest_empty_state_shares": {"O": 0.7, "Si": 0.17, "Hf": 0.02, "Ho": 0.06, "Ba": 0.04}, "threshold_shift_V": -1.958, "largest_force_left_eV_per_angstrom": 0.597, "dopants": {"Ba": {"effective_coordination_number": 4.56, "oxygen_bond_angstrom": 2.685, "share_of_its_oxygens_on_Si": 0.6, "share_of_its_oxygens_on_Hf": 0.5}, "Ho": {"effective_coordination_number": 5.13, "oxygen_bond_angstrom": 2.237, "share_of_its_oxygens_on_Si": 0.55, "share_of_its_oxygens_on_Hf": 0.59}}, "Si_O_Si_bridges": 40, "oxygens_on_one_Si": 16, "O_O_bonds": 0}, "structure_from_the_learned_potentials": {"cell_angstrom": [10.5, 10.5, 30.0], "elements": "O O Si O Si Si Si O O O O Si O O O O O O O Si O Si O Si O Si Si O O Si O Si O O O O O Si O O Si O Si Si O O Si O O O O Si Si O O O Si O Si O O O O O O O O Si O Si Si O O O O O Hf O O Hf Hf Hf O O Hf O O O O O Hf O O Hf Hf Hf Hf O O O O O Hf O Hf O O O Hf O O O O O O O Hf Hf Hf Hf Hf O Hf Hf O O O O O O Hf O O Hf O O O Hf O O Hf O O O Ho O O Ho Ho Ba O Ho O O O O Ho Ho O O Ba O O", "tags": "1010111001001001011010101001001001000011101110100000010011100111011000101121211111112112222112121211112112212112222211111121211111112111122111111111111111111111111", "positions_angstrom": [[3.392, 1.298, 10.142], [4.858, 1.587, 7.772], [5.019, 6.97, 9.662], [4.294, 5.002, 6.85], [0.141, 3.99, 12.094], [2.409, 2.308, 13.332], [3.175, 7.256, 14.446], [9.667, 4.363, 6.255], [8.791, 8.791, 8.398], [1.547, 3.301, 12.404], [9.619, 6.216, 7.918], [8.195, 3.984, 6.876], [4.193, 6.297, 10.881], [8.882, 0.385, 5.303], [7.023, 5.058, 6.519], [10.124, 3.337, 10.654], [2.601, 3.229, 6.039], [2.534, 0.808, 12.597], [7.699, 2.572, 10.706], [2.325, 1.642, 6.14], [3.19, 8.502, 13.395], [7.65, 1.052, 6.149], [2.249, 9.291, 10.852], [9.894, 7.629, 8.654], [4.621, 10.109, 11.602], [5.708, 5.776, 7.107], [1.197, 8.036, 6.379], [9.055, 7.093, 12.668], [0.794, 8.129, 7.976], [0.125, 5.529, 6.824], [5.911, 8.231, 10.141], [8.999, 10.402, 8.404], [2.305, 1.253, 7.743], [4.517, 6.364, 14.222], [0.942, 1.291, 5.397], [7.701, 0.554, 7.701], [5.988, 5.991, 8.695], [3.509, 1.893, 8.649], [6.978, 0.031, 10.858], [6.469, 8.603, 12.671], [5.851, 5.924, 14.984], [0.524, 9.231, 5.526], [6.0, 9.328, 11.351], [3.129, 0.063, 11.229], [9.561, 4.068, 13.273], [8.339, 3.732, 8.472], [8.285, 1.122, 13.972], [3.242, 3.494, 8.659], [4.696, 9.592, 7.215], [5.389, 7.23, 6.446], [7.774, 2.646, 6.096], [4.857, 0.524, 6.514], [4.173, 8.086, 7.123], [8.411, 5.25, 10.701], [3.883, 7.493, 8.617], [3.593, 0.827, 5.531], [8.67, 3.744, 10.056], [4.964, 9.485, 17.692], [9.489, 6.35, 11.362], [1.544, 5.079, 7.484], [6.196, 0.616, 5.616], [8.946, 0.839, 12.466], [6.593, 4.911, 13.946], [10.026, 7.421, 10.245], [0.556, 6.672, 5.758], [9.265, 0.56, 9.855], [0.445, 5.564, 11.609], [10.387, 0.167, 5.883], [2.803, 8.039, 6.262], [2.924, 4.26, 7.254], [8.233, 1.007, 11.023], [10.269, 0.291, 7.494], [5.101, 2.788, 21.406], [8.536, 0.972, 21.876], [6.144, 4.533, 22.873], [5.12, 6.695, 18.148], [1.869, 6.28, 23.85], [5.084, 6.284, 21.438], [6.898, 2.806, 16.242], [1.797, 6.266, 20.134], [6.732, 2.586, 18.234], [3.613, 8.066, 17.996], [1.971, 1.972, 17.896], [8.614, 8.158, 21.859], [9.554, 1.031, 23.627], [8.082, 0.934, 18.008], [1.927, 6.413, 13.874], [6.142, 1.033, 22.88], [8.34, 2.781, 23.974], [3.198, 8.031, 23.811], [7.032, 6.286, 22.255], [6.768, 7.152, 15.526], [0.826, 9.991, 15.688], [1.869, 9.777, 23.853], [4.147, 8.044, 21.974], [7.032, 2.782, 22.255], [1.494, 9.773, 20.1], [8.338, 6.275, 23.97], [3.127, 0.954, 20.118], [0.453, 4.816, 20.258], [7.535, 9.692, 20.186], [3.19, 8.024, 20.056], [9.556, 4.532, 23.615], [2.35, 6.345, 18.166], [6.806, 9.913, 18.349], [3.194, 1.029, 23.801], [0.117, 2.773, 22.911], [1.775, 1.931, 14.755], [7.032, 9.783, 22.258], [8.559, 4.448, 21.856], [2.633, 6.26, 21.984], [8.337, 9.777, 23.98], [0.116, 6.279, 22.914], [0.116, 9.777, 22.923], [6.141, 8.033, 22.882], [0.829, 4.526, 24.687], [4.146, 4.508, 21.962], [4.108, 1.058, 21.935], [3.742, 0.902, 18.112], [8.934, 4.546, 19.815], [8.104, 3.724, 14.788], [7.988, 10.254, 14.72], [9.554, 8.031, 23.623], [9.018, 7.96, 19.778], [3.196, 4.533, 23.799], [2.378, 9.749, 18.255], [0.533, 7.836, 20.308], [2.536, 9.704, 21.964], [5.617, 5.074, 16.339], [9.291, 1.998, 14.97], [7.417, 6.208, 17.428], [5.067, 9.783, 21.455], [0.828, 1.031, 24.697], [9.167, 1.059, 19.904], [7.247, 4.533, 18.52], [9.993, 9.784, 19.207], [9.875, 2.79, 19.014], [1.868, 2.778, 23.848], [0.828, 8.026, 24.695], [7.63, 2.68, 20.217], [4.029, 4.956, 17.96], [3.256, 4.604, 19.922], [0.555, 1.002, 20.645], [2.641, 2.841, 21.991], [2.294, 7.303, 11.703], [5.663, 0.998, 18.967], [3.084, 7.911, 15.933], [4.637, 2.969, 15.578], [2.682, 10.194, 14.824], [5.486, 3.938, 11.792], [3.059, 4.448, 16.352], [0.354, 1.303, 16.454], [7.111, 2.218, 13.645], [7.764, 6.352, 20.384], [9.34, 6.204, 18.495], [7.778, 8.156, 18.007], [1.572, 2.797, 19.921], [7.94, 8.278, 14.044], [4.02, 0.946, 16.08], [8.596, 5.228, 16.041], [0.78, 5.699, 16.15], [4.716, 3.011, 17.938], [3.896, 2.923, 13.468]]}, "structure_after_r2SCAN": {"cell_angstrom": [10.5, 10.5, 30.0], "elements": "O O Si O Si Si Si O O O O Si O O O O O O O Si O Si O Si O Si Si O O Si O Si O O O O O Si O O Si O Si Si O O Si O O O O Si Si O O O Si O Si O O O O O O O O Si O Si Si O O O O O Hf O O Hf Hf Hf O O Hf O O O O O Hf O O Hf Hf Hf Hf O O O O O Hf O Hf O O O Hf O O O O O O O Hf Hf Hf Hf Hf O Hf Hf O O O O O O Hf O O Hf O O O Hf O O Hf O O O Ho O O Ho Ho Ba O Ho O O O O Ho Ho O O Ba O O", "tags": "1010111001001001011010101001001001000011101110100000010011100111011000101121211111112112222112121211112112212112222211111121211111112111122111111111111111111111111", "positions_angstrom": [[3.504, 1.287, 10.126], [4.858, 1.587, 7.772], [5.064, 7.006, 9.629], [4.294, 5.002, 6.85], [0.594, 3.891, 11.666], [2.693, 2.287, 13.145], [3.688, 7.121, 14.013], [9.667, 4.363, 6.255], [8.791, 8.791, 8.398], [1.996, 3.209, 11.969], [9.619, 6.216, 7.918], [8.195, 3.984, 6.876], [4.267, 6.292, 10.82], [8.882, 0.385, 5.303], [7.023, 5.058, 6.519], [10.459, 3.306, 10.249], [2.601, 3.229, 6.039], [2.67, 0.705, 12.566], [8.017, 2.55, 10.807], [2.325, 1.642, 6.14], [3.424, 8.405, 13.038], [7.65, 1.052, 6.149], [2.362, 9.298, 10.675], [9.894, 7.629, 8.654], [4.735, 10.062, 11.586], [5.708, 5.776, 7.107], [1.197, 8.036, 6.379], [9.536, 6.967, 12.681], [0.794, 8.129, 7.976], [0.125, 5.529, 6.824], [5.968, 8.266, 10.038], [8.999, 10.402, 8.404], [2.305, 1.253, 7.743], [5.1, 6.363, 13.725], [0.942, 1.291, 5.397], [7.701, 0.554, 7.701], [5.988, 5.991, 8.695], [3.509, 1.893, 8.649], [6.917, 0.167, 10.593], [6.863, 8.686, 12.434], [6.472, 5.872, 14.4], [0.524, 9.231, 5.526], [6.131, 9.376, 11.222], [3.25, 0.014, 11.175], [10.024, 3.894, 12.841], [8.339, 3.732, 8.472], [8.28, 1.008, 14.044], [3.242, 3.494, 8.659], [4.696, 9.592, 7.215], [5.389, 7.23, 6.446], [7.774, 2.646, 6.096], [4.857, 0.524, 6.514], [4.173, 8.086, 7.123], [8.683, 5.183, 10.656], [3.883, 7.493, 8.617], [3.593, 0.827, 5.531], [8.9, 3.684, 9.997], [5.79, 9.31, 17.014], [9.771, 6.253, 11.307], [1.544, 5.079, 7.484], [6.196, 0.616, 5.616], [8.744, 0.371, 12.516], [7.163, 4.884, 13.298], [10.106, 7.44, 10.229], [0.556, 6.672, 5.758], [9.329, 0.468, 9.884], [0.779, 5.507, 11.277], [10.387, 0.167, 5.883], [2.803, 8.039, 6.262], [2.924, 4.26, 7.254], [8.273, 0.904, 11.041], [10.269, 0.291, 7.494], [5.944, 2.628, 20.726], [9.336, 0.785, 21.259], [6.967, 4.377, 22.233], [5.974, 6.528, 17.548], [2.692, 6.123, 23.21], [5.914, 6.123, 20.8], [7.586, 2.712, 15.852], [2.618, 6.119, 19.525], [7.46, 2.46, 17.781], [4.458, 7.917, 17.432], [2.646, 1.751, 17.38], [9.438, 8.057, 21.203], [10.377, 0.874, 22.988], [8.986, 0.932, 17.396], [2.476, 6.178, 13.514], [6.965, 0.876, 22.24], [9.163, 2.624, 23.334], [4.021, 7.875, 23.171], [7.855, 6.129, 21.615], [7.41, 7.075, 14.961], [1.084, 9.996, 15.282], [2.692, 9.62, 23.213], [4.982, 7.888, 21.356], [7.855, 2.626, 21.615], [2.304, 9.64, 19.47], [9.161, 6.119, 23.33], [3.926, 0.787, 19.51], [1.271, 4.677, 19.63], [8.375, 9.601, 19.408], [4.016, 7.877, 19.442], [10.379, 4.375, 22.975], [3.195, 6.17, 17.573], [7.694, 9.833, 17.449], [4.018, 0.872, 23.161], [0.94, 2.617, 22.272], [1.951, 2.206, 14.554], [7.855, 9.626, 21.618], [9.371, 4.338, 21.218], [3.468, 6.108, 21.361], [9.16, 9.62, 23.341], [0.94, 6.122, 22.274], [0.939, 9.62, 22.283], [6.964, 7.876, 22.242], [1.652, 4.37, 24.048], [4.973, 4.347, 21.331], [4.941, 0.895, 21.315], [4.493, 0.749, 17.517], [9.76, 4.427, 19.19], [8.588, 3.708, 14.302], [7.967, 10.265, 15.027], [10.377, 7.875, 22.984], [9.828, 7.862, 19.119], [4.02, 4.376, 23.16], [3.186, 9.578, 17.611], [1.345, 7.694, 19.654], [3.363, 9.546, 21.331], [6.346, 4.924, 15.704], [9.584, 1.865, 14.546], [8.073, 6.1, 16.92], [5.901, 9.625, 20.824], [1.652, 0.875, 24.057], [9.965, 0.881, 19.31], [7.955, 4.416, 18.011], [10.851, 9.67, 18.543], [10.697, 2.671, 18.38], [2.691, 2.622, 23.208], [1.651, 7.869, 24.055], [8.488, 2.52, 19.637], [4.821, 4.783, 17.371], [4.056, 4.434, 19.332], [1.346, 0.856, 20.063], [3.485, 2.671, 21.366], [2.387, 7.281, 11.477], [6.485, 0.766, 18.287], [3.669, 7.841, 15.467], [5.413, 2.72, 15.038], [3.025, 9.979, 14.628], [5.546, 3.966, 11.438], [3.858, 4.256, 15.796], [0.693, 1.294, 16.166], [7.139, 2.085, 13.54], [8.559, 6.266, 19.736], [10.117, 6.045, 17.885], [8.621, 8.035, 17.309], [2.362, 2.641, 19.344], [8.427, 8.498, 13.746], [4.548, 0.809, 15.484], [9.22, 5.079, 15.521], [1.475, 5.155, 15.718], [5.427, 2.809, 17.394], [4.231, 2.774, 13.147]]}, "notes_on_the_results": {"known_limit": "Where our DFT code holds a lanthanide's 4f shell in the core, it uses pslibrary's PAW files with an added f projector. That projector was set by agreement with VASP, so a repeat in VASP isn't wholly independent. "}, "run_times": ["melt and quench of 2 cells with the learned potential PET-MAD, 64 runs (163 atoms): 2,783 to 5,676 s each on 4 vCPUs (AMD EPYC, Intel Xeon).", "r²SCAN relaxation in our DFT code, 128 runs (163 atoms): 131 to 1,271 s each on 16 vCPUs (AMD EPYC, Intel Xeon).", "HSE06 single point in our DFT code, 4 runs (163 atoms): 660 to 1,453 s each on 16 vCPUs (Intel Xeon)."]}